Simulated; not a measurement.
{"material": "monolayer MoS₂ on NbSe₂", "family": "contacts to monolayer semiconductors", "design": {"channel": "MoS2", "contact": "NbSe2", "face": null}, "system": "monolayer MoS₂ on NbSe₂", "channel": "MoS₂", "contact": "NbSe₂", "contact_structure": "2H", "contact_face": "(0001)", "method": "One unstrained sheet on a slab of the contact, relaxed in r²SCAN+rVV10 by our DFT code, with 0.1 eV of Gaussian smearing, from a structure that the learned potential PET-MAD had chosen and relaxed. The free sheet's HSE06 band edges, with spin–orbit shifts from r²SCAN in VASP, are placed by the electrostatic potential at the sheet's innermost atoms. The values are the cells' weighted mean.", "check_against_measurements": {"summary": "Against published spectra of 18 monolayers on clean conductors (such as those of Bruix et al.), hole barriers were 0.20 eV off (root mean square, and 0.64 at worst), and the change from one channel to another 0.13 eV off, while three monolayer transistors' electron barriers (Xing et al. and Liu et al.) were 0.16 to 0.63 eV under the calculated ones. The change from one contact to another is much less sure: in those spectra it was 0.23 eV off, no better than predicting no change (0.20), and in devices, mostly of thicker flakes that were calculated as one sheet, it was 0.34 eV off against 0.42, a gain that rests on one laboratory's series, with only 5 of 14 large calculated changes measured at half their size or more. One more measured contact gave no result, as its relaxation didn't settle. A later comparison, with one spectrum each of MoSSe, WSSe, PtTe₂, phosphorene, arsenene and PbI₂ (such as that of Sakano et al.), was worse: their hole barriers were 0.38 eV off (0.73 for phosphorene), and a change of channel 0.41 eV, against 0.73 for predicting none. Beyond those, only the dichalcogenides of Mo and W, PtSe₂, InSe and GaSe were compared. The other properties, the metallic compounds and most of the other contacts weren't.", "properties": {"electron barrier": {"bar": "missed, with an error of 0.23 eV in a change of contact in spectra, against 0.20 for predicting no change, though it met the bar in devices and, over all the spectra, for a change of channel", "least_change_taken_as_resolved": "0.45 eV"}, "hole barrier": {"bar": "missed, with an error of 0.23 eV in a change of contact in spectra, against 0.20 for predicting no change, though it met the bar in devices and, over all the spectra, for a change of channel", "least_change_taken_as_resolved": "0.45 eV"}}, "failed": {"a barrier's change between two contacts, against spectra": "an error in a change of 0.23 eV, against a bar of 0.40 and 0.20 for predicting no change, though it beat that against devices"}}, "limits": "This is an ideal, clean and static contact to an undoped sheet, unlike a metal that is evaporated straight onto one. The free sheet's edges are moved rigidly, which leaves out the contact's screening of the gap and the mixing of their states. Barriers read from transistors can be far lower. Only Fe, Co and Ni have spin, and no charge density wave is looked for. The sheet can shift one thin slab's work function by up to about 0.3 eV.", "definitions": "The electron barrier is the sheet's conduction edge less the Fermi level, and the hole barrier the Fermi level less its valence edge. The spacing is between the two facing planes of atoms. The work of separation parts the two without letting either relax.", "free_sheet": {"lattice_A": [3.172, 3.172], "ionisation_energy_eV": 6.305, "electron_affinity_eV": 4.228}, "values": {"electron_barrier_eV": 1.4, "hole_barrier_eV": 0.678, "work_function_of_slab_underside_eV": 5.791, "vacuum_level_change_on_adding_sheet_eV": -0.157, "rigid_work_of_separation_J_per_m2": 0.306, "spacing_between_outer_planes_A": 3.346}, "cells": [{"contact_thickness": "2 layers", "contact_strains": [-0.0027, -0.0027], "area_A2": 165.59, "weight": 1, "values": {"electron_barrier_eV": 1.4, "hole_barrier_eV": 0.678, "work_function_of_slab_underside_eV": 5.791, "vacuum_level_change_on_adding_sheet_eV": -0.157, "rigid_work_of_separation_J_per_m2": 0.306, "spacing_between_outer_planes_A": 3.346}, "largest_force_eV_per_A": 0.014, "structure_from_learned_potential": {"cell_A": [[-1.586, -13.736, 0.0], [11.103, -8.242, 0.0], [0.0, 0.0, 30.227]], "symbols": ["Mo", "S", "S", "Mo", "S", "S", "Mo", "S", "S", "Mo", "S", "S", "Mo", "S", "S", "Mo", "S", "S", "Mo", "S", "S", "Mo", "S", "S", "Mo", "S", "S", "Mo", "S", "S", "Mo", "S", "S", "Mo", "S", "S", "Mo", "S", "S", "Mo", "S", "S", "Mo", "S", "S", "Mo", "S", "S", "Mo", "S", "S", "Mo", "S", "S", "Mo", "S", "S", "Se", "Se", "Se", "Se", "Se", "Se", "Se", "Se", "Se", "Se", "Se", "Se", "Se", "Se", "Se", "Se", "Nb", "Nb", "Nb", "Nb", "Nb", "Nb", "Nb", "Nb", "Nb", "Nb", "Nb", "Nb", "Nb", "Nb", "Nb", "Nb", "Se", "Se", "Se", "Se", "Se", "Se", "Se", "Se", "Se", "Se", "Se", "Se", "Se", "Se", "Se", "Se", "Se", "Se", "Se", "Se", "Se", "Se", "Se", "Se", "Se", "Se", "Se", "Se", "Se", "Se", "Se", "Se", "Nb", "Nb", "Nb", "Nb", "Nb", "Nb", "Nb", "Nb", "Nb", "Nb", "Nb", "Nb", "Nb", "Nb", "Nb", "Nb", "Se", "Se", "Se", "Se", "Se", "Se", "Se", "Se", "Se", "Se", "Se", "Se", "Se", "Se", "Se", "Se"], "positions_A": [[12.692, -31.657, 21.668], [12.693, -29.826, 23.224], [12.696, -29.824, 20.108], [11.107, -28.913, 21.666], [11.105, -27.08, 23.226], [11.1, -27.076, 20.116], [9.519, -26.162, 21.67], [9.521, -24.33, 23.226], [9.526, -24.328, 20.113], [17.451, -34.41, 21.67], [17.452, -32.575, 23.226], [17.453, -32.583, 20.115], [15.868, -31.659, 21.67], [15.867, -29.826, 23.224], [15.872, -29.828, 20.111], [14.28, -28.914, 21.666], [14.279, -27.082, 23.225], [14.277, -27.084, 20.111], [12.692, -26.168, 21.67], [12.695, -24.333, 23.226], [12.699, -24.336, 20.12], [11.109, -23.417, 21.669], [11.107, -21.585, 23.225], [11.11, -21.585, 20.11], [9.52, -20.673, 21.668], [9.52, -18.84, 23.226], [9.517, -18.841, 20.12], [19.038, -31.659, 21.667], [19.036, -29.827, 23.224], [19.036, -29.827, 20.108], [17.452, -28.911, 21.666], [17.449, -27.079, 23.225], [17.45, -27.073, 20.112], [15.864, -26.165, 21.666], [15.866, -24.333, 23.224], [15.868, -24.334, 20.108], [14.282, -23.418, 21.668], [14.278, -21.585, 23.225], [14.279, -21.583, 20.11], [12.693, -20.67, 21.667], [12.693, -18.838, 23.224], [12.693, -18.839, 20.109], [11.107, -17.925, 21.669], [11.108, -16.092, 23.225], [11.109, -16.095, 20.112], [9.524, -15.175, 21.67], [9.52, -13.343, 23.227], [9.522, -13.343, 20.11], [19.037, -26.163, 21.67], [19.038, -24.331, 23.226], [19.046, -24.328, 20.116], [17.452, -23.418, 21.667], [17.449, -21.586, 23.226], [17.448, -21.585, 20.113], [15.864, -20.67, 21.669], [15.864, -18.836, 23.226], [15.867, -18.833, 20.121], [7.121, -16.494, 16.717], [4.357, -14.428, 16.725], [1.58, -12.368, 16.727], [-1.188, -10.296, 16.709], [7.531, -13.045, 16.722], [4.753, -11.001, 16.709], [1.976, -8.932, 16.724], [-0.807, -6.873, 16.724], [7.923, -9.609, 16.718], [5.136, -7.558, 16.724], [2.382, -5.5, 16.718], [-0.4, -3.446, 16.722], [8.327, -6.196, 16.723], [5.551, -4.116, 16.724], [2.756, -2.059, 16.709], [-0.009, -0.004, 16.723], [8.314, -14.878, 15.059], [5.548, -12.835, 15.051], [2.765, -10.765, 15.055], [0.007, -8.693, 15.049], [8.729, -11.445, 15.057], [5.942, -9.381, 15.055], [3.16, -7.329, 15.05], [0.39, -5.281, 15.058], [9.118, -8.02, 15.048], [6.34, -5.956, 15.065], [3.574, -3.893, 15.055], [0.773, -1.83, 15.05], [7.92, -18.324, 15.055], [5.148, -16.253, 15.049], [2.377, -14.195, 15.056], [-0.398, -12.137, 15.057], [7.132, -16.488, 13.389], [4.353, -14.427, 13.382], [1.579, -12.368, 13.389], [-1.195, -10.305, 13.392], [7.532, -13.05, 13.389], [4.752, -10.994, 13.393], [1.978, -8.935, 13.382], [-0.806, -6.871, 13.388], [7.922, -9.621, 13.387], [5.148, -7.554, 13.39], [2.373, -5.495, 13.389], [-0.402, -3.445, 13.388], [8.317, -6.187, 13.389], [5.548, -4.128, 13.389], [2.767, -2.063, 13.393], [-0.005, 0.0, 13.383], [6.345, -14.652, 10.334], [3.569, -12.592, 10.334], [0.793, -10.531, 10.334], [9.12, -16.713, 10.334], [6.741, -11.218, 10.334], [3.965, -9.158, 10.334], [1.19, -7.097, 10.334], [9.517, -13.279, 10.334], [7.138, -7.784, 10.334], [4.362, -5.724, 10.334], [1.586, -3.663, 10.334], [9.913, -9.844, 10.334], [5.948, -18.086, 10.334], [3.172, -16.026, 10.334], [0.396, -13.965, 10.334], [8.724, -20.147, 10.334], [8.327, -14.881, 8.676], [5.552, -12.821, 8.676], [2.776, -10.76, 8.676], [0.0, -8.7, 8.676], [8.724, -11.447, 8.676], [5.948, -9.387, 8.676], [3.172, -7.326, 8.676], [0.396, -5.266, 8.676], [9.12, -8.013, 8.676], [6.345, -5.952, 8.676], [3.569, -3.892, 8.676], [0.793, -1.832, 8.676], [7.931, -18.315, 8.676], [5.155, -16.255, 8.676], [2.379, -14.194, 8.676], [-0.396, -12.134, 8.676], [6.345, -14.652, 7.0], [3.569, -12.592, 7.0], [0.793, -10.531, 7.0], [9.12, -16.713, 7.0], [6.741, -11.218, 7.0], [3.965, -9.158, 7.0], [1.19, -7.097, 7.0], [9.517, -13.279, 7.0], [7.138, -7.784, 7.0], [4.362, -5.724, 7.0], [1.586, -3.663, 7.0], [9.913, -9.844, 7.0], [5.948, -18.086, 7.0], [3.172, -16.026, 7.0], [0.396, -13.965, 7.0], [8.724, -20.147, 7.0]]}, "structure_after_dft": {"cell_A": [[-1.586, -13.736, 0.0], [11.103, -8.242, 0.0], [0.0, 0.0, 30.227]], "symbols": ["Mo", "S", "S", "Mo", "S", "S", "Mo", "S", "S", "Mo", "S", "S", "Mo", "S", "S", "Mo", "S", "S", "Mo", "S", "S", "Mo", "S", "S", "Mo", "S", "S", "Mo", "S", "S", "Mo", "S", "S", "Mo", "S", "S", "Mo", "S", "S", "Mo", "S", "S", "Mo", "S", "S", "Mo", "S", "S", "Mo", "S", "S", "Mo", "S", "S", "Mo", "S", "S", "Se", "Se", "Se", "Se", "Se", "Se", "Se", "Se", "Se", "Se", "Se", "Se", "Se", "Se", "Se", "Se", "Nb", "Nb", "Nb", "Nb", "Nb", "Nb", "Nb", "Nb", "Nb", "Nb", "Nb", "Nb", "Nb", "Nb", "Nb", "Nb", "Se", "Se", "Se", "Se", "Se", "Se", "Se", "Se", "Se", "Se", "Se", "Se", "Se", "Se", "Se", "Se", "Se", "Se", "Se", "Se", "Se", "Se", "Se", "Se", "Se", "Se", "Se", "Se", "Se", "Se", "Se", "Se", "Nb", "Nb", "Nb", "Nb", "Nb", "Nb", "Nb", "Nb", "Nb", "Nb", "Nb", "Nb", "Nb", "Nb", "Nb", "Nb", "Se", "Se", "Se", "Se", "Se", "Se", "Se", "Se", "Se", "Se", "Se", "Se", "Se", "Se", "Se", "Se"], "positions_A": [[12.691, -31.656, 21.632], [12.693, -29.825, 23.186], [12.697, -29.825, 20.071], [11.108, -28.911, 21.628], [11.102, -27.081, 23.187], [11.1, -27.075, 20.078], [9.518, -26.16, 21.63], [9.521, -24.33, 23.186], [9.526, -24.325, 20.076], [17.45, -34.411, 21.63], [17.455, -32.58, 23.187], [17.451, -32.584, 20.076], [15.87, -31.659, 21.635], [15.87, -29.827, 23.188], [15.875, -29.829, 20.076], [14.282, -28.915, 21.631], [14.279, -27.084, 23.188], [14.275, -27.087, 20.076], [12.692, -26.169, 21.635], [12.697, -24.334, 23.19], [12.701, -24.338, 20.089], [11.112, -23.416, 21.633], [11.109, -21.586, 23.188], [11.111, -21.586, 20.072], [9.52, -20.675, 21.632], [9.519, -18.842, 23.19], [9.514, -18.844, 20.089], [19.037, -31.659, 21.628], [19.036, -29.829, 23.186], [19.034, -29.827, 20.07], [17.454, -28.908, 21.631], [17.449, -27.077, 23.188], [17.449, -27.071, 20.077], [15.862, -26.164, 21.63], [15.868, -24.333, 23.186], [15.867, -24.336, 20.07], [14.284, -23.416, 21.632], [14.279, -21.585, 23.188], [14.278, -21.582, 20.072], [12.694, -20.669, 21.63], [12.693, -18.839, 23.188], [12.692, -18.84, 20.072], [11.107, -17.926, 21.632], [11.11, -16.093, 23.186], [11.111, -16.098, 20.074], [9.527, -15.174, 21.63], [9.521, -13.344, 23.185], [9.521, -13.343, 20.069], [19.036, -26.161, 21.635], [19.041, -24.329, 23.187], [19.047, -24.33, 20.078], [17.453, -23.418, 21.628], [17.45, -21.588, 23.186], [17.444, -21.586, 20.075], [15.863, -20.668, 21.633], [15.865, -18.836, 23.19], [15.866, -18.831, 20.09], [7.13, -16.486, 16.673], [4.376, -14.414, 16.754], [1.588, -12.363, 16.688], [-1.172, -10.281, 16.738], [7.528, -13.042, 16.75], [4.766, -11.011, 16.734], [1.969, -8.923, 16.754], [-0.791, -6.877, 16.749], [7.932, -9.607, 16.674], [5.152, -7.54, 16.755], [2.388, -5.499, 16.672], [-0.389, -3.431, 16.75], [8.32, -6.192, 16.753], [5.565, -4.124, 16.754], [2.752, -2.052, 16.737], [0.003, -0.015, 16.752], [8.371, -14.818, 15.067], [5.556, -12.828, 15.061], [2.818, -10.697, 15.07], [0.005, -8.693, 15.06], [8.758, -11.514, 15.066], [5.871, -9.371, 15.069], [3.202, -7.397, 15.061], [0.323, -5.256, 15.065], [9.167, -7.954, 15.06], [6.346, -5.952, 15.077], [3.617, -3.828, 15.07], [0.785, -1.834, 15.061], [7.96, -18.388, 15.07], [5.082, -16.243, 15.06], [2.415, -14.261, 15.071], [-0.472, -12.125, 15.071], [7.141, -16.485, 13.456], [4.369, -14.411, 13.384], [1.587, -12.362, 13.463], [-1.18, -10.29, 13.389], [7.524, -13.046, 13.386], [4.764, -11.002, 13.39], [1.971, -8.928, 13.384], [-0.789, -6.878, 13.386], [7.928, -9.616, 13.456], [5.165, -7.539, 13.39], [2.382, -5.491, 13.456], [-0.388, -3.425, 13.384], [8.311, -6.179, 13.391], [5.559, -4.136, 13.392], [2.762, -2.056, 13.39], [0.009, -0.01, 13.386], [6.345, -14.652, 10.37], [3.569, -12.592, 10.37], [0.793, -10.531, 10.37], [9.12, -16.713, 10.37], [6.741, -11.218, 10.37], [3.965, -9.158, 10.37], [1.19, -7.097, 10.37], [9.517, -13.279, 10.37], [7.138, -7.784, 10.37], [4.362, -5.724, 10.37], [1.586, -3.663, 10.37], [9.913, -9.844, 10.37], [5.948, -18.086, 10.37], [3.172, -16.026, 10.37], [0.396, -13.965, 10.37], [8.724, -20.147, 10.37], [8.327, -14.881, 8.713], [5.552, -12.821, 8.713], [2.776, -10.76, 8.713], [0.0, -8.7, 8.713], [8.724, -11.447, 8.713], [5.948, -9.387, 8.713], [3.172, -7.326, 8.713], [0.396, -5.266, 8.713], [9.12, -8.013, 8.713], [6.345, -5.952, 8.713], [3.569, -3.892, 8.713], [0.793, -1.832, 8.713], [7.931, -18.315, 8.713], [5.155, -16.255, 8.713], [2.379, -14.194, 8.713], [-0.396, -12.134, 8.713], [6.345, -14.652, 7.038], [3.569, -12.592, 7.038], [0.793, -10.531, 7.038], [9.12, -16.713, 7.038], [6.741, -11.218, 7.038], [3.965, -9.158, 7.038], [1.19, -7.097, 7.038], [9.517, -13.279, 7.038], [7.138, -7.784, 7.038], [4.362, -5.724, 7.038], [1.586, -3.663, 7.038], [9.913, -9.844, 7.038], [5.948, -18.086, 7.038], [3.172, -16.026, 7.038], [0.396, -13.965, 7.038], [8.724, -20.147, 7.038]]}}], "notes_on_the_results": {"notes": ["the contact's top layer has distorted, by up to 0.08 Å, as in a charge density wave that fits this cell or by the sheet's pull, while the slab's bottom was held flat, so the barriers and the step in the vacuum level include any change that this makes in the contact"]}, "run_times": ["starting structure from the learned potential PET-MAD (153 atoms): 45 s on 16 vCPUs (AMD EPYC).", "r²SCAN+rVV10 relaxation in our DFT code, 2 runs (153 atoms): 2,697 to 5,591 s each on 60 vCPUs (AMD EPYC).", "r²SCAN+rVV10 single point in our DFT code (153 atoms): 538 s on 60 vCPUs (AMD EPYC).", "r²SCAN+rVV10 single points on the whole and its two parts in our DFT code (153 atoms): 272 s on 60 vCPUs (AMD EPYC)."]}